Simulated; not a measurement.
{"formula": "Y2Ru5AlSi2", "space_group": "P4/mbm", "property": "plasma frequency and Fermi velocity", "method": {"name": "r²SCAN", "program": "The DFT code and BoltzTraP2 26.3.1", "known_error": "In our tests on 28 metals, its plasma frequencies missed the measured ones by 13% in the median and were mostly too high, most of all in the magnets Fe and FeSn, at 1.7 and 2.6 times the measured."}, "notes": ["BoltzTraP2 interpolated the bands from 462 irreducible k-points. The sums over the Fermi surface are at 300 K, without spin–orbit coupling. The plasma frequency is Drude's, unscreened. All electrons are taken to have one mean free path λ, which isn't calculated. Correlations that make electrons heavier are left out."], "structure": {"cell": {"a": 9.921, "c": 3.202}, "sites": [["Y", "4g", 0.1731, 0.6731, 0], ["Ru", "2c", 0, 0.5, 0.5], ["Ru", "8j", 0.0674, 0.2071, 0.5], ["Al", "2a", 0, 0, 0], ["Si", "4g", 0.3723, 0.8723, 0]], "relaxed_in": "r²SCAN", "starting_structure": "a calculated one from the Alexandria database"}, "values": {"plasma_frequency_eV": 3.31, "rms_fermi_velocity_1e5_m_per_s": 3.5, "resistivity_times_mean_free_path_1e-16_ohm_m2": 17.9, "lowest_plasma_frequency_eV": 2.4, "highest_plasma_frequency_eV": 4.61, "resistivity_times_mean_free_path_along_best_axis_1e-16_ohm_m2": 10.1, "resistivity_times_mean_free_path_along_worst_axis_1e-16_ohm_m2": 29.2}, "ground_state": {"method": "r²SCAN", "program": "dft", "energy_above_hull_meV_per_atom": 29, "magnetic_order": "none"}, "notes_on_the_results": {"notes": ["The plasma frequency is 2.40 eV in the ab plane and 4.61 along c, with a root mean square of 3.31. On their own k-mesh, these sums have 0.54 states per eV and atom at the Fermi level.", "The resistivity times λ is 29.2 × 10⁻¹⁶ Ω m² in the ab plane and 10.1 along c, with a harmonic mean of 17.9."]}, "run_times": {"this_property": ["r²SCAN single point with band energies, 7 runs (20 atoms, 144 k-points): from 8 s (bands at 42 k-points) to 54 s (bands at 320 k-points) on 16 vCPUs, summing to 3.6 min.", "BoltzTraP2, band interpolation and Boltzmann transport, 4 runs (20 atoms): from 3 s (12 bands, 42 irreducible k-points) to 4 s (13 bands, 462 irreducible k-points) on 4 vCPUs (AMD EPYC), summing to 13 s.", "Together these used 58 vCPU-minutes."]}}